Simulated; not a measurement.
{"formula": "Ba4AgSb3O12", "space_group": "Im-3m", "property": "phonon spectrum", "method": {"name": "harmonic phonons by finite displacements in r²SCAN", "program": "The DFT code for the forces and phonopy 4.13 for the interpolation, with our own scripts for the force constants and sums", "known_error": "In our tests of r²SCAN on insulators without moments, the highest optical frequency at Γ, without any longitudinal shift, was typically 1.3% from the measured one (91 crystals) and the entropy at 298 K 1.2% (62), with nine in ten within about 6 and 4%, but one soft polar mode was 30% too low."}, "notes": ["The force constants are from frozen waves at 3 distinct wavevectors, on a superlattice that is at least 14 Å across.", "The LO–TO splitting is from Born charges and ε∞ found by perturbation theory with r²SCAN.", "The optical frequencies at Γ are without the shift of the longitudinal modes.", "The sums over the modes are given whether or not the crystal survives to each temperature, and leave out anharmonicity and thermal expansion.", "An instability between the calculated wavevectors could be missed, as could a weak one to a uniform strain.", "The Debye temperature is that of a Debye spectrum with the same mean frequency, and can lie far from the usual one, which rests on the sound waves.", "The dispersion's lines are in the reciprocal axes of the conventional cell, and run from Γ up to the wave that doubles the primitive cell. A point with * is interpolated, which is least sure for the lowest branches, and can make a real mode imaginary. At ζ = 0 the longitudinal modes have their shift for that direction.", "The values leave out spin–orbit coupling.", "The remaining notes are on the crystal's structure and ground state.", "r²SCAN puts Cu's and Ag's filled d levels too high, so such a compound's gap is typically 0.8 to 1.5 eV too narrow, and can close."], "structure": {"cell": {"a": 8.362}, "sites": [["Ag", "2a", 0, 0, 0], ["Ba", "8c", 0.25, 0.25, 0.25], ["Sb", "6b", 0, 0.5, 0.5], ["O", "12d", 0.25, 0, 0.5], ["O", "12e", 0.2739, 0, 0]], "relaxed_in": "r²SCAN", "starting_structure": "a calculated one from the Alexandria database"}, "values": {"has_imaginary_modes": false, "highest_frequency_cm-1": 763, "optical_frequencies_at_gamma_cm-1": [59, 82, 82, 82, 87, 87, 87, 89, 89, 92, 92, 92, 109, 109, 109, 122, 122, 122, 171, 171, 171, 193, 193, 193, 194, 194, 194, 200, 200, 200, 232, 232, 232, 312, 312, 312, 313, 313, 313, 342, 342, 342, 392, 392, 392, 443, 509, 509, 509, 532, 532, 681, 681, 693, 737, 737, 737], "highest_longitudinal_frequency_at_gamma_cm-1": 750, "frequencies_at_zone_boundary_cm-1": {"H": [26, 26, 26, 69, 69, 69, 92, 92, 92, 99, 99, 99, 107, 107, 107, 109, 109, 109, 112, 142, 142, 179, 179, 179, 180, 180, 180, 181, 181, 181, 207, 207, 207, 266, 266, 266, 294, 294, 294, 300, 300, 300, 349, 349, 349, 411, 411, 411, 488, 488, 510, 510, 510, 636, 675, 675, 699, 742, 742, 742], "N": [60, 64, 69, 71, 84, 86, 88, 91, 92, 97, 102, 102, 108, 110, 117, 121, 131, 135, 138, 139, 140, 141, 143, 154, 159, 169, 177, 184, 190, 196, 207, 213, 246, 254, 258, 271, 286, 298, 301, 303, 316, 327, 332, 339, 382, 390, 393, 399, 474, 485, 510, 529, 556, 561, 684, 690, 694, 718, 739, 754]}, "dispersion_cm-1": {"(ζ, 0, 0)": {"ζ = 0": [0, 0, 0, 59, 82, 82, 82, 87, 87, 89, 89, 92, 92, 92, 92, 109, 109, 110, 122, 122, 131, 171, 171, 193, 193, 193, 194, 194, 194, 200, 200, 200, 232, 232, 232, 281, 312, 312, 313, 313, 313, 342, 342, 342, 377, 392, 392, 392, 443, 509, 509, 532, 532, 555, 681, 681, 693, 737, 737, 750], "ζ = 1/2*": [51, 51, 63, 65, 84, 84, 91, 93, 95, 95, 98, 101, 101, 102, 103, 115, 115, 127, 127, 138, 140, 140, 160, 161, 176, 176, 180, 190, 191, 191, 205, 205, 239, 252, 252, 286, 289, 299, 299, 307, 316, 316, 343, 343, 371, 394, 401, 401, 465, 510, 510, 515, 525, 588, 679, 686, 693, 739, 739, 743], "ζ = 1": [26, 26, 26, 69, 69, 69, 92, 92, 92, 99, 99, 99, 107, 107, 107, 109, 109, 109, 112, 142, 142, 179, 179, 179, 180, 180, 180, 181, 181, 181, 207, 207, 207, 266, 266, 266, 294, 294, 294, 300, 300, 300, 349, 349, 349, 411, 411, 411, 488, 488, 510, 510, 510, 636, 675, 675, 699, 742, 742, 742]}, "(ζ, ζ, 0)": {"ζ = 0": [0, 0, 0, 59, 82, 82, 82, 87, 87, 89, 89, 92, 92, 92, 92, 109, 109, 110, 122, 122, 131, 171, 171, 193, 193, 193, 194, 194, 194, 200, 200, 200, 232, 232, 232, 281, 312, 312, 313, 313, 313, 342, 342, 342, 377, 392, 392, 392, 443, 509, 509, 532, 532, 555, 681, 681, 693, 737, 737, 750], "ζ = 1/4*": [38, 41, 63, 71, 84, 84, 84, 87, 88, 91, 93, 96, 98, 102, 107, 111, 119, 121, 123, 134, 135, 163, 168, 173, 175, 176, 184, 190, 191, 199, 200, 204, 228, 246, 253, 283, 296, 304, 306, 312, 323, 330, 331, 340, 386, 387, 391, 396, 456, 500, 510, 531, 547, 555, 682, 686, 692, 729, 738, 752], "ζ = 1/2": [60, 64, 69, 71, 84, 86, 88, 91, 92, 97, 102, 102, 108, 110, 117, 121, 131, 135, 138, 139, 140, 141, 143, 154, 159, 169, 177, 184, 190, 196, 207, 213, 246, 254, 258, 271, 286, 298, 301, 303, 316, 327, 332, 339, 382, 390, 393, 399, 474, 485, 510, 529, 556, 561, 684, 690, 694, 718, 739, 754]}, "(ζ, ζ, ζ)": {"ζ = 0": [0, 0, 0, 59, 82, 82, 82, 87, 87, 89, 89, 92, 92, 92, 92, 109, 109, 110, 122, 122, 131, 171, 171, 193, 193, 193, 194, 194, 194, 200, 200, 200, 232, 232, 232, 281, 312, 312, 313, 313, 313, 342, 342, 342, 377, 392, 392, 392, 443, 509, 509, 532, 532, 555, 681, 681, 693, 737, 737, 750], "ζ = 1/2*": [75, 75, 75, 80, 80, 80, 85, 85, 87, 95, 95, 95, 126, 126, 126, 128, 128, 128, 138, 138, 138, 139, 139, 159, 159, 159, 188, 188, 188, 198, 199, 235, 235, 235, 270, 270, 289, 289, 289, 319, 319, 327, 327, 327, 392, 392, 392, 392, 487, 487, 487, 553, 553, 553, 693, 693, 693, 718, 718, 763], "ζ = 1": [26, 26, 26, 69, 69, 69, 92, 92, 92, 99, 99, 99, 107, 107, 107, 109, 109, 109, 112, 142, 142, 179, 179, 179, 180, 180, 180, 181, 181, 181, 207, 207, 207, 266, 266, 266, 294, 294, 294, 300, 300, 300, 349, 349, 349, 411, 411, 411, 488, 488, 510, 510, 510, 636, 675, 675, 699, 742, 742, 742]}}, "density_of_states": {"bin_width_cm-1": 40, "percent_of_modes": [0, 7, 20, 11, 11, 5, 4, 9, 5, 5, 1, 1, 4, 3, 1, 0, 0, 5, 5, 0]}, "mean_frequency_cm-1": 276, "mean_frequency_by_element_cm-1": {"Ag": 130, "Ba": 97, "Sb": 224, "O": 360}, "debye_temperature_of_the_mean_frequency_K": 529, "widest_gap_cm-1": 39, "branch_groups": [{"branches": 48, "range_cm-1": [0, 411], "kinetic_energy_percent": {"O": 51, "Ba": 25, "Sb": 18}}, {"branches": 6, "range_cm-1": [443, 636], "kinetic_energy_percent": {"O": 99}}, {"branches": 3, "range_cm-1": [675, 699], "kinetic_energy_percent": {"O": 99}}, {"branches": 3, "range_cm-1": [718, 763], "kinetic_energy_percent": {"O": 84, "Sb": 16}}], "zero_point_energy_meV_per_atom": 51.2, "vibrational_free_energy_meV_per_atom": {"50 K": 51, "100 K": 48, "200 K": 33, "298 K": 10, "600 K": -100, "1000 K": -304}, "vibrational_entropy_J_per_K_mol_atoms": {"50 K": 2.6, "100 K": 8.6, "200 K": 18.9, "298 K": 26.7, "600 K": 42.4, "1000 K": 54.7}, "isochoric_heat_capacity_J_per_K_mol_atoms": {"50 K": 5.5, "100 K": 11.7, "200 K": 18.0, "298 K": 20.8, "600 K": 23.7, "1000 K": 24.5}, "isochoric_specific_heat_at_298_K_J_per_g_K": 0.343, "mean_on_site_force_constant_N_per_m": {"Ag": 120, "Ba": 90, "Sb": 519, "O": 159}, "rms_displacement_along_one_axis_at_298_K_Å": {"Ag": 0.075, "Ba": 0.087, "Sb": 0.059, "O": 0.112}, "rms_displacement_along_one_axis_at_0_K_Å": {"Ag": 0.036, "Ba": 0.037, "Sb": 0.029, "O": 0.066}}, "ground_state": {"method": "r²SCAN", "program": "dft", "energy_above_hull_meV_per_atom": 0, "magnetic_order": "none"}, "notes_on_the_results": {"notes": ["The zone's boundary is listed only where a wave doubles the cell. The softest mode there has 97% of its kinetic energy on O. O moves furthest."]}, "run_times": {"this_property": ["r²SCAN single point (20 atoms, 6×6×6 k-mesh): 24 s on 4 vCPUs (AMD EPYC).", "r²SCAN single point, 19 runs: from 29 s (20 atoms, 6×6×6 k-mesh) to 94 s (40 atoms, 108 k-points) on 16 vCPUs (AMD EPYC), summing to 17 min.", "r²SCAN DFPT permittivity and Born charges with their ground state (20 atoms, 5×5×5 k-mesh, further k-points of its own for the field's response): 39 s on 16 vCPUs (AMD EPYC).", "phonopy, phonon spectrum and thermal properties from given force constants (20 atoms): 2 s on 4 vCPUs (AMD EPYC).", "phonopy, phonon density of states from given force constants (20 atoms): 2 s on 4 vCPUs (AMD EPYC).", "phonopy, phonon dispersion from given force constants (20 atoms): 2 s on 4 vCPUs (AMD EPYC).", "Together these used 4.7 vCPU-hours."]}}